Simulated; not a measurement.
{"fragment": "SiH4", "formula": "SiH4", "covered_by": "N(CH3)2*, 5 in the cell, or 4.5 a nm²", "face": "Mo(110)", "about": "Part of a network of reactions for the thermal atomic layer deposition of Mo on itself. The slab was cut from the crystal at rev-vdW-DF2's lattice (a = 3.149 Å), and is 6.7 Å thick, with its lowest 50% of atoms held. In rev-vdW-DF2's tests of this slab with Cl, CO and an adatom, a finer k-mesh than the energies' moved an energy of adsorption by up to 0.03 eV (1.5%), a wider cell (where the site was the same) by 0.02 eV (0.8%), and more held layers by 0.02 eV (0.9%), where the percentages are of those energies' mean size. ", "method": "Plane-wave PAW DFT in our DFT code. rev-vdW-DF2 made the structures and vibrations, from starts that learned potentials proposed, and r²SCAN+rVV10, optB88-vdW and RPBE are single points on those structures. optB88-vdW is close kin to rev-vdW-DF2, so their agreement shows little. RPBE has no dispersion, so it binds large fragments too weakly, to the slab and to each other. A star marks what is adsorbed. Energies are electronic, with no zero-point energy unless they say so. PET-MAD ran with D3 dispersion. The slab is Mo64, with its lowest 32 atoms held, in a cell of 1.12 nm² by 27.5 Å, with a dipole correction. Its k-mesh is 2×2 shifted for structures and 3×3 for energies, which are extrapolated from a Gaussian smearing of 0.2 eV. Each energy had a search for lower electronic states. rev-vdW-DF2's also tested for a magnet, and the other methods have spin only where it found one. In a bond or a structure the slab's atoms are marked (s) and the layer's (l), and z is from the slab's highest atom under the layer alone. Atoms count as bonded within 1.22 times the sum of their covalent radii plus 0.1 Å, and hollows of different stacking aren't told apart. Wavenumbers are with the slab held still, so by the reduced mass the stretch of a bond to one of its atoms is too low, by up to about half where that atom is much the lighter. The layer is held still too, so the stretch of a heavy atom's bond to one of its light atoms can be several times too low. The layer's copies are spectators, and whatever the equation names is added to them. Every structure has that same count, which stay whole on the slab but are arranged anew, and its energy is taken against the layer alone, as its own search arranged it, which needn't be the lowest way. What is added can squeeze the spectators into the rest of a small cell, which can cost more than on a wide face at this coverage. Only a metal atom that is added, bare or in a complex, may bond to spectators, and not if one of its ligands is their like. Any other bond to one counts as another species, and so as another step. Whether such a layer would form, or last at a process's temperature, isn't tested here.", "the_layer_alone_in_rev-vdW-DF2": {"copies_by_their_bonds": {"N to 2 Mo": 3, "H to 1 Mo; N to 2 Mo": 2}}, "known_errors": ["Against 9 binding energies of H, O and small molecules on Ru, Rh and Ir, derived from measurements, the mean absolute error was 0.33 eV (29% of the mean size) in rev-vdW-DF2, 0.49 (43%) in r²SCAN+rVV10, 0.33 (29%) in optB88-vdW and 0.29 (25%) in RPBE. In rev-vdW-DF2, all of them were too strong. RPBE's error is mostly that of NH₃ and two alkanes, which it binds too weakly or not at all. In rev-vdW-DF2, 7 differences between them of over 0.2 eV (0.61 on average) were 25% off, and 100% had the right sign. So rev-vdW-DF2 missed our pass mark (0.2 eV and 25%, with differences under 50% off and 85% right in sign). Trends between faces are barely tested. No measured case had a halogen, a precursor or a large ligand, or was on Mo or a compound.", "That check is of clean faces. Among spectators only two values were checked, water's binding among O on Ru and CO's barrier to burning among O on Rh (with 0.44 of a layer, against the measured 0.5), and the mean absolute error was 0.18 eV (20% of the mean size) in rev-vdW-DF2, 0.33 (37%) in r²SCAN+rVV10, 0.18 (21%) in optB88-vdW and 0.27 (30%) in RPBE. These are too few for a pass.", "A lower arrangement may exist. A fragment that is no step's reactant has seldom had such a start.", "Of 161 random states and tops on covered faces, a search twice as long from another seed found one lower by over 0.1 eV for 29 (18%), by 1.12 eV at most, and only a higher one for 25. It found one for 1 of the 2 that had none.", "In 14 random cases with no spin in the narrower cells, VASP's r²SCAN+rVV10 gave the saddles' heights over their two ends within 0.008 eV of this program's on average (1.0% of their mean size), and 0.04 eV at worst."], "search": "The learned potential PET-MAD relaxed 56 starts, and then 64 changes to the lowest. The starts brought the free molecule down onto the layer or into a hole in it, or took its poses from the clean face, so a lower form may lie behind a barrier. Some were set aside, as it broke up (26 starts). Another learned potential relaxed the lowest again. DFT relaxed 6 of the proposed structures.", "reaction": "SiH4(g) → SiH4*", "its_energy_eV": {"covered": {"rev-vdW-DF2": -1.0, "r²SCAN+rVV10": -1.29, "optB88-vdW": -0.86, "RPBE": -0.1, "range": "1.19 eV, 146% of their mean size (0.43 eV without RPBE)", "signs": "agree"}, "clean": {"rev-vdW-DF2": -2.45, "r²SCAN+rVV10": -2.78, "optB88-vdW": -2.26, "RPBE": -1.83}}, "rise_from_the_clean_face_eV": {"rev-vdW-DF2": 1.45, "r²SCAN+rVV10": 1.5, "optB88-vdW": 1.4, "RPBE": 1.72, "range": "0.32 eV, 21% of their mean size (0.10 eV without RPBE)", "signs": "agree"}, "entrance": "PET-MAD pressed the molecule through the layer onto the slab and lifted it off in several ways, and DFT relaxed only the highest point of the lowest one or two, with the height of its centre held and springs that keep its bonds from stretching far, which can raise it. A point whose layer then moved by over 0.8 Å is passed over, so the easiest way in may be lower. It lay 5.0 Å from the slab, and at 0.09 eV against the free molecule in rev-vdW-DF2. So no clear barrier over the gas was seen, but the potential may hide one further in.", "in_rev-vdW-DF2": {"bonded": "Si to 3 Mo; H to 1 Mo (×3)", "bonded_on_the_clean_face": "Si to 3 Mo; H to 1 Mo (×3)", "bonds_to_the_slab_Å": {"Si1–Mo(s)": [2.47, 2.52, 2.58], "H2–Mo(s)": [1.82], "H3–Mo(s)": [1.85], "H4–Mo(s)": [1.82]}, "own_bonds_Å": {"Si1–H2": 1.71, "Si1–H3": 1.7, "Si1–H4": 1.76, "Si1–H5": 1.5}, "bader_charge_e": -0.71, "bader_charges_e": {"Si1": 1.49, "H2": -0.52, "H3": -0.54, "H4": -0.49, "H5": -0.65}, "work_function_eV": {"the_layer_alone": 3.07, "with_it": 3.2}, "wavenumbers_cm-1": "193 217 349 395 483 530 614 659 940 1112 1152 1465 1559 1589 2076", "to_the_nearest_spectators_Å": ["H3–H(l) 2.23", "H4–H(l) 2.37", "H4–H(l) 2.46"], "structure_Å": "Si1 0.00 0.00 1.52; H2 -0.64 -1.59 1.49; H3 -1.37 1.00 1.54; H4 1.18 1.31 1.45; H5 0.10 -0.03 3.02; Mo(s) 1.33 0.94 -0.33; Mo(s) -0.54 -1.63 -0.33; Mo(s) -1.52 1.00 -0.31; H(l) -3.42 1.63 2.12; H(l) 3.17 1.76 2.65; H(l) 1.46 3.56 2.41"}, "doubts": ["Some of these results are doubtful; see the notes after them."], "notes_on_the_results": {"doubts": ["In rev-vdW-DF2 2 of 6 starts of SiH4* didn't stay as they were. The lowest of those became SiH3* + H*, 0.02 eV above the given state, which may be short-lived.", "On PET-MAD 26 of 56 starts of SiH4* broke up, so it may split where it reaches the slab, as most of those starts put it in a ready hole in the layer. Its state is only the lowest that stayed whole.", "In rev-vdW-DF2 1 of 2 starts of SiH4* on the clean face didn't stay as they were. The lowest of those became SiH3* + H*, 0.32 eV below the given state, which may be short-lived.", "On PET-MAD 29 of 32 starts of SiH4* on the clean face broke up, so it may split as it lands. Its state is only the lowest that stayed whole."]}, "run_times": ["a search for a fragment's layers with the learned potential PET-MAD (136 atoms): 2,316 s on 16 vCPUs (AMD EPYC).", "anneals by molecular dynamics, and relaxations with a learned potential, and not DFT (109 atoms): 113 s on one shared H100.", "relaxations with a learned potential, and not DFT, 2 runs (109 to 114 atoms): 2 s each on one shared H100.", "rev-vdW-DF2 relaxation of a slab in our DFT code, 11 runs (109 to 114 atoms): 74 to 685 s each on 16 vCPUs (AMD EPYC, Intel Xeon).", "rev-vdW-DF2 single point on a slab in our DFT code, with a search for lower electronic states, 5 runs (109 to 114 atoms): 34 to 453 s each on 16 vCPUs (AMD EPYC).", "a search for a fragment's poses with the learned potential PET-MAD (69 atoms): 153 s on 16 vCPUs (AMD EPYC).", "a search for a fragment's poses among spectators with the learned potential PET-MAD (114 atoms): 990 s on 16 vCPUs (AMD EPYC).", "r²SCAN+rVV10 single point on a slab in our DFT code, with a search for lower electronic states, 3 runs (109 to 114 atoms): 182 to 420 s each on 16 vCPUs (AMD EPYC, Intel Xeon).", "optB88-vdW single point on a slab in our DFT code, with a search for lower electronic states, 3 runs (109 to 114 atoms): 78 to 154 s each on 16 vCPUs (AMD EPYC, Intel Xeon).", "RPBE single point on a slab in our DFT code, with a search for lower electronic states, 3 runs (109 to 114 atoms): 73 to 85 s each on 16 vCPUs (AMD EPYC).", "rev-vdW-DF2 force constants of an adsorbate by finite differences in our DFT code (114 atoms): 713 s on 16 vCPUs (AMD EPYC).", "rev-vdW-DF2 relaxation with a molecule's height held in our DFT code, with the learned potential PET-MAD choosing the steps (114 atoms): 110 s on 16 vCPUs (AMD EPYC)."]}